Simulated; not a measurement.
{"formula": "Cu2ZnGeSe4", "space_group": "I-42m", "property": "an insulator's quasiparticle gap, as photoemission measures it", "method": {"name": "G₀W₀, starting from the crystal as relaxed in r²SCAN", "program": "dft", "settings": {"start": "HSE06"}, "as_run": ["G₀W₀ from HSE06, by the DFT code, on the structure that r²SCAN relaxed in the DFT code, with the screening's full dependence on frequency and without spin–orbit coupling or phonons."], "by_quantity": ["band gap, least direct gap: G₀W₀ from HSE06"], "in_general": "One step of many-body perturbation theory corrects a starting functional's band edges for screened exchange and correlation. Excitons, phonons and spin–orbit coupling, which usually lower absorption edges, are left out. Started from r²SCAN it averaged 0.1 eV above 24 simple solids' measured gaps, and started from HSE06 0.3, scattering by 0.2. Those tests extrapolated the basis, where this calculation takes the DFT code's correction for it, and their errors needn't hold where compact d or f levels form a band edge. The DFT code calculates the quasiparticle levels. Our own scripts extrapolate them in k-points, apply the DFT code's correction for the incomplete basis, interpolate the corrections onto the crystal's denser bands, and for heavy atoms may estimate spin–orbit coupling from its effect in r²SCAN."}, "notes": ["G₀W₀ from HSE06, by the DFT code, on the structure that r²SCAN relaxed in the DFT code, with the screening's full dependence on frequency and without spin–orbit coupling or phonons."], "caution": "Some of these results are doubtful; see the notes after them.", "values": {"band_gap_by_G₀W₀_from_HSE06_in_eV": 1.11, "least_direct_gap_by_G₀W₀_from_HSE06_in_eV": 1.11, "excess_of_the_least_direct_gap_over_the_band_gap_by_G₀W₀_from_HSE06_in_eV": 0}, "structure": {"cell": {"a": 5.58, "c": 11.187}, "sites": [["Cu", "4d", 0, 0.5, 0.25], ["Zn", "2a", 0, 0, 0], ["Ge", "2b", 0, 0, 0.5], ["Se", "8i", 0.2451, 0.2451, 0.3709]], "relaxed_in": "r²SCAN", "starting_structure": "a calculated one from the Materials Project"}, "notes_on_the_results": {"notes": ["Band gap by G₀W₀: 1.11 eV, direct, at Γ.", "In HSE06, G₀W₀'s two edge states lie 0.81 eV apart. With bare exact exchange in place of HSE06's exchange and correlation they would lie 7.3 eV apart, so screening takes back 6.2 eV. The quasiparticles' weights Z are 0.74 at the top and 0.78 at the bottom.", "Convergence: 75 k-points, with the screening and the empty bands cut off at 100 eV, give an unconverged 0.80 eV between the final edge states. Extrapolating the mesh, from 32 and 75 points, changes that by +0.05 eV. The DFT code's own correction for the incomplete basis, taken from two further runs on that finer mesh, one without it and one with it and with the program's own choice of bands and screening cutoff, changes those states' separation by +0.26 eV. The numerical error is about ±0.25 eV, mostly from the basis. That error's share from the basis isn't measured for this crystal, but is taken as 40% of the correction, and at least 0.25 eV.", "The compact d levels of Cu and Zn converge very slowly with the basis in GW, so where they form a band edge, the gap rests on the DFT code's correction for that basis, and may be off by a few tenths of an eV. But its accuracy isn't established for Zn, where the error may be larger. Spin–orbit coupling leaves r²SCAN with little or no gap, so its effect isn't estimated."], "on_the_method": {"caveats": ["The compact d levels of Cu and Zn converge very slowly with the basis in GW, so where they form a band edge, the gap rests on the DFT code's correction for that basis, and may be off by a few tenths of an eV. But its accuracy isn't established for Zn, where the error may be larger.", "The numerical error is about ±0.25 eV, mostly from the basis. That error's share from the basis isn't measured for this crystal, but is taken as 40% of the correction, and at least 0.25 eV."], "uncertainty_of_the_calculation": {"band gap": "0.25 eV"}}}, "run_times": {"this_calculation": ["G₀W₀@HSE06 quasiparticle energies with their ground state (8 atoms, 32 k-points, 459 bands, 100 eV screening cutoff): 1.9 min on 4 vCPUs (AMD EPYC).", "G₀W₀@HSE06 quasiparticle energies with their ground state (8 atoms, 75 k-points, 459 bands, 100 eV screening cutoff): 43 s on 16 vCPUs (AMD EPYC).", "G₀W₀@HSE06 quasiparticle energies without the basis correction, with their ground state (8 atoms, 75 k-points, 459 bands, 100 eV screening cutoff): 89 s on 16 vCPUs (Intel Xeon).", "G₀W₀@HSE06 quasiparticle energies with the basis correction, with their ground state (8 atoms, 75 k-points, 306 bands, 100 eV screening cutoff): 82 s on 16 vCPUs (Intel Xeon).", "r²SCAN single point with band energies, 2 runs (8 atoms, 245 k-points): 12 s (bands at 2 k-points) and 14 s (bands at 13 k-points) on 4 vCPUs (AMD EPYC).", "r²SCAN+SOC single point with band energies (8 atoms, 147 k-points, with a search for the band edges over many further k-points): 22 s on 16 vCPUs (AMD EPYC).", "Together these used 72 vCPU-minutes."]}}